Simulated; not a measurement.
{"formula": "Y2Cd3Pb3", "space_group": "Pmmm", "property": "plasma frequency and Fermi velocity", "method": {"name": "r²SCAN", "program": "The DFT code and BoltzTraP2 26.3.1", "known_error": "In our tests on 28 metals, its plasma frequencies missed the measured ones by 13% in the median and were mostly too high, most of all in the magnets Fe and FeSn, at 1.7 and 2.6 times the measured."}, "notes": ["BoltzTraP2 interpolated the bands from 8189 irreducible k-points. The sums over the Fermi surface are at 300 K, without spin–orbit coupling. The plasma frequency is Drude's, unscreened. All electrons are taken to have one mean free path λ, which isn't calculated. Correlations that make electrons heavier are left out."], "values": {"plasma_frequency_eV": 5.28, "rms_fermi_velocity_1e5_m_per_s": 8.03, "resistivity_times_mean_free_path_1e-16_ohm_m2": 15.3, "lowest_plasma_frequency_eV": 5.2, "highest_plasma_frequency_eV": 5.35, "resistivity_times_mean_free_path_along_best_axis_1e-16_ohm_m2": 15.2, "resistivity_times_mean_free_path_along_worst_axis_1e-16_ohm_m2": 15.4}, "structure": {"cell": {"a": 4.604, "b": 4.948, "c": 9.02}, "sites": [["Y", "2q", 0, 0, 0.2507], ["Cd", "1e", 0, 0.5, 0], ["Cd", "2t", 0.5, 0.5, 0.2364], ["Pb", "1b", 0.5, 0, 0], ["Pb", "1d", 0.5, 0, 0.5], ["Pb", "1g", 0, 0.5, 0.5]], "relaxed_in": "r²SCAN", "starting_structure": "a calculated one from the Alexandria database"}, "ground_state": {"method": "r²SCAN", "program": "dft", "energy_above_hull_meV_per_atom": 8, "magnetic_order": "none"}, "notes_on_the_results": {"notes": ["The plasma frequency is 5.35 eV along b, 5.27 along a and 5.20 along c, with a root mean square of 5.28. On their own k-mesh, these sums have 0.42 states per eV and atom at the Fermi level.", "The resistivity times λ is 15.2 × 10⁻¹⁶ Ω m² along c, 15.3 along b and 15.4 along a, with a harmonic mean of 15.3."]}, "run_times": {"this_property": ["r²SCAN single point with band energies (8 atoms, 216 k-points, bands at 80 k-points): 24 s on 4 vCPUs (Intel Xeon).", "r²SCAN single point with band energies, 13 runs (8 atoms, 216 k-points): from 13 s (bands at 320 k-points) to 71 s (bands at 2,730 k-points) on 16 vCPUs, summing to 7.3 min.", "BoltzTraP2, band interpolation and Boltzmann transport, 5 runs (8 atoms, 5 bands): from 7 s (80 irreducible k-points) to 70 s (2,954 irreducible k-points) on 4 vCPUs (AMD EPYC), summing to 1.9 min.", "BoltzTraP2, band interpolation and Boltzmann transport (8 atoms, 5 bands, 8,189 irreducible k-points): 3.4 min on 32 vCPUs (AMD EPYC).", "Together these used 3.9 vCPU-hours."]}}